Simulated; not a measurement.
{"formula": "NbRh", "space_group": "Pmma", "property": "relaxed structure and formation energy", "method": {"name": "r²SCAN", "program": "dft", "known_error": "On alloys and other crystals with few anions or none in our tests, it missed measured formation enthalpies by 0.05 eV per atom and volumes by 1.5% on average."}, "notes": ["A learned potential took the relaxation's first steps, and DFT finished it. No distortion of lower symmetry was looked for, except any that an order of spins or orbitals brings, so the crystal may be unstable against one.", "The hull is built from a list of measured and predicted phases of these elements, in the same method. Most of those were relaxed by a learned potential and then loosely by DFT, which in a few left the potential's cell as it was.", "In our tests the cohesive energies of 22 transition metals missed by 0.4 eV per atom on average, and a compound carries its elements' errors in proportion.", "The states at the Fermi level are averaged over about 0.1 eV.", "A label such as Nb1 counts that element's sites, in the structure's order.", "The formation energy is relative to bcc Nb and fcc Rh."], "values": {"formation_energy_eV_per_atom": -0.446, "energy_above_hull_meV_per_atom": 6, "cohesive_energy_eV_per_atom": 6.38, "band_gap_eV": 0.0, "states_at_fermi_level_per_eV_per_atom": 0.83, "unenhanced_sommerfeld_coefficient_mJ_per_K2_per_mol_of_atoms": 1.95, "density_g_per_cm3": 10.39, "volume_Å3_per_atom": 15.64, "magnetic_order": "none", "dimensions_of_bonding": 3, "is_polar": false, "nearest_neighbours_Å": {"Nb–Rh": 2.75}, "neighbours": {"Nb1": "8 Rh (2 at 2.75, 4 at 2.76 and 2 at 2.85 Å) and 4 Nb (2 at 2.84 and 2 at 2.90 Å) [anticuboctahedron]", "Nb2": "8 Rh at 2.75 to 2.81 Å and 4 Nb (3 at 2.84 and 1 at 2.90 Å) [cuboctahedron]", "Rh1": "8 Nb (6 at 2.75 and 2 at 2.85 Å) and 4 Rh (2 at 2.84 and 2 at 2.88 Å) [anticuboctahedron]", "Rh2": "8 Nb at 2.76 to 2.81 Å and 4 Rh (1 at 2.81, 2 at 2.84 and 1 at 2.88 Å) [cuboctahedron]"}, "lowest_mixture_of_other_formulas": [{"formula": "Nb2Rh", "space_group": "P4_2/mnm", "share_of_atoms": 0.6, "formation_energy_eV_per_atom": -0.365, "structure_is_from": "Alexandria"}, {"formula": "NbRh3", "space_group": "P6_3/mmc", "share_of_atoms": 0.4, "formation_energy_eV_per_atom": -0.582, "structure_is_from": "the Materials Project"}], "energy_above_that_mixture_meV_per_atom": 6}, "measured": ["Measured on RhNb (phase not stated): band gap 0 eV (a metal, no gap).", "Measured on NbRh (P4/mmm): volume 15.38 Å³/atom (diffraction)."], "structure": {"cell": {"a": 13.683, "b": 2.843, "c": 4.826}, "sites": [["Nb", "2e", 0.25, 0, 0.0471], ["Nb", "4i", 0.0846, 0, 0.6704], ["Rh", "2f", 0.25, 0.5, 0.5345], ["Rh", "4j", 0.0826, 0.5, 0.1724]], "relaxed_in": "r²SCAN", "before_relaxation": {"source": "a calculated one from the Materials Project", "space_group": "Pmma", "cell": {"a": 13.735, "b": 2.859, "c": 4.84}, "sites": [["Nb", "2e", 0.25, 0, 0.0461], ["Nb", "4i", 0.0845, 0, 0.669], ["Rh", "2f", 0.25, 0.5, 0.5336], ["Rh", "4j", 0.0828, 0.5, 0.1706]]}}, "notes_on_the_results": {"notes": ["Another structure of this formula, a measured one (COD 2310202) in space group P4/mmm, lies 6 meV per atom below the crystal. That structure has a formation energy of −0.452 eV per atom and 15.6 Å³ per atom, and is listed with 2 atoms in its primitive cell. On its own mesh of k-points, that structure's gap is zero in r²SCAN.", "No lower state came from starting with parallel or opposed spins."]}, "run_times": {"relaxation_and_ground_state": ["r²SCAN single point, 17 runs (12 atoms): from 8 s (180 k-points, light settings) to 1.7 min (180 k-points, spin-polarised, light settings) on 4 vCPUs (AMD EPYC), summing to 14 min.", "r²SCAN single point, 4 runs: from 10 s (12 atoms, 486 k-points) to 63 s (12 atoms, 180 k-points, spin-polarised, light settings) on 16 vCPUs (AMD EPYC), summing to 2.3 min.", "r²SCAN relaxation (12 atoms, 200 k-points, 6 steps): 37 s on 16 vCPUs (AMD EPYC).", "r²SCAN single point with band energies (12 atoms, 224 k-points, bands at 234 k-points): 17 s on 16 vCPUs (AMD EPYC).", "Together these used 1.8 vCPU-hours."]}}